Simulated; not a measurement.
{"formula": "C12H22N2O2S2", "space_group": "P-1", "property": "refractive index and optical absorption", "method": {"name": "r²SCAN+rVV10 by independent particles, moved to HSE06's gap, without excitons, local fields, phonons or spin–orbit coupling", "program": "dft", "known_error": "In our tests on three crystals of molecules or rare-gas atoms the refractive index was 6 to 9% too high, partly because their relaxed cells are denser than the measured ones."}, "notes": ["Local fields, which are strong in a molecule or a molecular ion, would lower the index most along its bonds, and can halve the birefringence, though they hardly changed a carbonate's.", "The onsets rest on HSE06's gap, which is too narrow in such crystals, and leave out excitons, which lower a real edge and so take back much of that error, or reverse it. In our two tests, that gap lay 0.3 and 0.4 eV above the measured edge of absorption.", "Coordinates of k are in the reciprocal axes of the conventional cell.", "The remaining notes are on the crystal's structure and ground state.", "In a crystal of molecules, the gap in r²SCAN+rVV10 was typically 35 to 45% narrower than by G₀W₀ in our tests."], "structure": {"cell": {"a": 5.673, "b": 7.473, "c": 8.269, "alpha": 105.07, "beta": 96.26, "gamma": 92.33}, "sites": [["C", "2i", 0.0061, 0.3238, 0.175], ["C", "2i", 0.1489, 0.3485, 0.4701], ["C", "2i", 0.1534, 0.7917, 0.1283], ["C", "2i", 0.1992, 0.6699, 0.9575], ["C", "2i", 0.2347, 0.5351, 0.5943], ["C", "2i", 0.4014, 0.0235, 0.7658], ["H", "2i", 0.0007, 0.7339, 0.1724], ["H", "2i", 0.0695, 0.2572, 0.5374], ["H", "2i", 0.1128, 0.9305, 0.1187], ["H", "2i", 0.2202, 0.5269, 0.9648], ["H", "2i", 0.2538, 0.9836, 0.6645], ["H", "2i", 0.2949, 0.2812, 0.4099], ["H", "2i", 0.3229, 0.6223, 0.5275], ["H", "2i", 0.3609, 0.5137, 0.6952], ["H", "2i", 0.3668, 0.7168, 0.923], ["H", "2i", 0.3348, 0.0897, 0.8842], ["H", "2i", 0.493, 0.9008, 0.7764], ["O", "2i", 0.1985, 0.2689, 0.1323], ["N", "2i", 0.0311, 0.6274, 0.6605], ["S", "2i", 0.3974, 0.8187, 0.2945]], "relaxed_in": "r²SCAN+rVV10", "starting_structure": "a measured one from the Crystallography Open Database"}, "values": {"refractive_index_at_long_wavelengths": 1.69, "electronic_permittivity": 2.86, "refractive_index_at_589_nm": 1.71, "refractive_index_at_589_nm_by_polarisation": {"at 6° from b": 1.64, "at 32° from a": 1.72, "at 28° from c": 1.77}, "birefringence_at_long_wavelengths": 0.119, "birefringence_at_589_nm": 0.131, "abbe_number": 46, "onset_of_direct_absorption_at_1_per_μm_eV": 5.46, "onset_above_band_gap_eV": 0.05, "onset_of_direct_absorption_at_10_per_μm_eV": 6.03, "direct_absorption_at_589_nm_per_μm": 0, "efficiency_of_an_ideal_solar_cell_0.5_μm_thick_by_direct_absorption_percent": 0.0}, "ground_state": {"method": "r²SCAN+rVV10", "program": "dft", "energy_above_hull_meV_per_atom": 124, "magnetic_order": "none"}, "notes_on_the_results": {"notes": ["Every transition is moved up by 1.03 eV, which makes the least direct gap 5.43 eV, as in HSE06. The band gap in HSE06 is 5.40 eV, and without phonons nothing is absorbed between the two.", "The transition across r²SCAN+rVV10's least direct gap, at a point near k = (0.19, 0.19, −0.21), is weak: its Kane energy 2|p|²/m is 0.02 eV, as a mean over polarisations. The first transition at that point whose mean Kane energy is 1 eV or more lies 0.62 eV higher.", "Some polarisation reaches 1 per μm at 5.44 eV, and at 5.67 eV all of them do, a spread of 0.22 eV. The first polarisation lies at 28° from c and the last at 49° from a, 68° apart.", "Up to 12 eV, the mean ε₂, smoothed by 0.1 eV, has 6 peaks, of which the lowest in energy and the most prominent are 2.8 at 6.1 eV, 1.4 at 7.0 eV, 2.7 at 8.9 eV and 3.1 at 11.1 eV.", "The remaining notes are on the crystal's structure and ground state.", "Its volume ends 6% smaller than in the measured structure from which it began. The calculation leaves out thermal and zero-point expansion."]}, "run_times": {"this_property": ["HSE06 single point with band energies (40 atoms, 18 k-points, bands at 10 k-points): 17 s on 16 vCPUs (AMD EPYC).", "r²SCAN+rVV10 single point with independent-particle optics (40 atoms, 54 k-points, 140 bands, k·p interpolation between the k-points): 23 s on 16 vCPUs (AMD EPYC).", "r²SCAN+rVV10 single point with independent-particle optics (40 atoms, 54 k-points, 1 k-point for the optics, 58 empty bands): 17 s on 16 vCPUs (AMD EPYC).", "Together these used 15 vCPU-minutes."]}}